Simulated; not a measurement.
{"material": "amorphous SiO₂/largely crystalline HfO₂ with an oxide layer of Ca", "family": "dipole layers between amorphous silica and largely crystalline hafnia", "design": {"dopant": "Ca", "codopant": null, "share": 50}, "added_cations_1e14_per_cm2": {"Ca": 7.26}, "method": "Learned potentials made this structure. NEP89 quenched the two films, and PET-MAD relaxed them, and then, with every mass set to 25 u, melted the middle of the stack at 5000 K, held it at 3200 K for 4.5 ps, cooled it to 1400 K in 9 ps and then to 100 K, and relaxed it. r²SCAN at 500 eV (PAW, Γ point, dipole correction) then relaxed it for up to 12 steps, towards 0.12 eV/Å. Atoms tagged 0 stayed where the potentials put them, and those tagged 2 moved as one body. The undoped stacks' and crystalline oxides' values were calculated beforehand in the DFT code, with the same PAW files. A threshold shift is the vacuum step of a blank, which is the same stack with a layer of HfO₂, less this stack's.", "check_against_measurements": "This method missed its check: for six elements, differences between mean shifts were 0.32 V off, where 0.25 was allowed and predicting no change gives 0.44. That supports a large change's direction, and not its size. The other quantities are unchecked. No measured shift was compared for Ca.", "limits": "There is no silicon channel, gate metal or fixed charge, and the layer was put at the interface by hand. The potentials have no explicit long-range electrostatics. PET-MAD's energies favour large dipoles more than r²SCAN's do, so it probably exaggerates differences between layers. The slab's free faces can set its gap. The melt's height is fixed by an assumed volume for each oxide, which the added thickness mostly repeats.", "note": "This is one small glass. Its step scatters from glass to glass by 0.6 to 1.2 V, depending on the layer, so only the mean of many is a prediction. A state's shares are as the DFT code divides it among the atoms, and another division would give other shares.", "zero_of_the_shifts": "The blank only adds HfO₂ to HfO₂, which should shift nothing, yet its vacuum step lies 0.26 ± 0.05 V from that of the stack with no layer, for an unknown cause. So the zero of these shifts is unsure by about that much, and those from the blank were mostly more negative than the measured ones.", "threshold_shift_of_all_cells_V": {"mean": -0.842, "standard_error": 0.079, "cells": 128, "mean_from_the_stack_with_no_layer": -0.578}, "r2SCAN": {"vacuum_step_hafnia_less_silica_eV": -0.458, "slab_gap_eV": 3.992, "highest_filled_state_shares": {"O": 0.95, "Si": 0.0, "Hf": 0.05, "Ca": 0.0}, "lowest_empty_state_shares": {"O": 0.52, "Si": 0.03, "Hf": 0.36, "Ca": 0.08}, "threshold_shift_V": -0.925, "largest_force_left_eV_per_angstrom": 0.043, "dopants": {"Ca": {"effective_coordination_number": 4.75, "oxygen_bond_angstrom": 2.323, "share_of_its_oxygens_on_Si": 0.31, "share_of_its_oxygens_on_Hf": 0.78}}, "Si_O_Si_bridges": 43, "oxygens_on_one_Si": 10, "O_O_bonds": 0}, "structure_from_the_learned_potentials": {"cell_angstrom": [10.5, 10.5, 29.0], "elements": "O O O O O O O O Si O Si O O O Si O Si O O Si O Si O O Si Si Si O O O Si O O O Si O Si O O O Si O O O O O O O O Si Si Si Si O Si O O O O Si O O Si O Si O Si O O O Si Si Hf O O Hf Hf O O O O Hf O O O O O Hf O Hf O O O O Hf O O Hf O Hf O Hf O O O O O O Hf O O O O Hf Hf Hf O Hf O O Hf O O O Hf O Hf O O O Hf Hf O O Hf O Hf O O O Hf O Hf O O Ca Ca Ca O O Ca Ca O Ca Ca O O O Ca O", "tags": "0010101011011011001010000001111001010101011010001010001011110011101010112121222212122121111211212112121222112222121121221121221221221121111212111111111111111111", "positions_angstrom": [[5.346, 7.885, 5.675], [6.791, 5.822, 6.076], [5.7, 10.439, 10.185], [0.037, 2.566, 6.891], [6.287, 6.419, 12.071], [3.437, 4.273, 8.31], [8.085, 4.419, 12.376], [1.665, 0.792, 5.923], [5.267, 10.338, 11.794], [6.639, 2.29, 9.944], [1.586, 2.216, 6.685], [7.245, 5.08, 9.997], [3.331, 5.786, 10.944], [2.336, 8.826, 7.421], [7.064, 0.737, 9.656], [1.698, 3.462, 10.074], [7.77, 0.373, 6.524], [4.191, 5.452, 6.051], [5.599, 3.962, 11.71], [1.474, 7.513, 7.898], [5.541, 1.413, 12.207], [8.383, 5.905, 6.345], [7.542, 0.557, 8.119], [5.347, 9.317, 7.871], [9.937, 8.491, 6.135], [5.214, 8.133, 8.986], [2.143, 9.734, 6.06], [0.222, 4.044, 12.259], [6.223, 9.122, 12.361], [3.907, 8.21, 9.929], [9.817, 0.701, 10.969], [5.153, 6.782, 8.071], [8.458, 3.424, 8.21], [1.501, 1.783, 17.665], [2.932, 2.97, 9.125], [3.794, 10.051, 12.334], [5.375, 6.476, 6.474], [8.476, 7.845, 11.872], [8.534, 5.994, 7.97], [1.902, 7.911, 11.741], [9.028, 3.075, 6.712], [0.527, 1.288, 15.127], [9.902, 4.84, 9.933], [8.937, 9.77, 6.224], [0.22, 10.158, 10.233], [9.098, 7.178, 5.598], [3.725, 9.862, 5.619], [1.899, 6.135, 7.118], [8.231, 0.321, 10.695], [8.52, 4.809, 9.08], [6.915, 7.885, 11.531], [2.922, 4.879, 6.879], [5.168, 9.394, 6.243], [10.449, 7.977, 7.589], [9.719, 1.151, 14.082], [0.84, 8.941, 5.356], [6.546, 7.977, 9.942], [9.916, 2.264, 10.517], [10.127, 0.655, 12.598], [0.238, 3.634, 10.678], [6.382, 10.398, 5.81], [2.355, 1.893, 8.071], [2.785, 7.192, 10.574], [4.042, 2.423, 10.158], [5.42, 2.502, 10.994], [8.192, 1.866, 6.016], [0.453, 2.196, 16.48], [2.261, 3.598, 6.087], [1.556, 7.165, 9.443], [8.988, 4.465, 5.86], [9.414, 4.112, 13.23], [6.856, 4.989, 11.543], [3.947, 2.388, 23.219], [2.993, 9.273, 15.47], [2.658, 4.141, 23.589], [2.689, 8.771, 13.398], [1.282, 4.14, 22.119], [0.16, 9.39, 21.822], [7.939, 5.883, 21.628], [7.934, 9.385, 21.628], [3.733, 3.0, 17.416], [3.944, 9.388, 23.22], [3.603, 4.037, 14.575], [5.413, 5.889, 21.821], [5.098, 7.638, 23.64], [1.502, 3.646, 19.752], [2.686, 9.388, 21.636], [10.368, 5.529, 16.063], [6.581, 8.129, 19.931], [1.298, 8.364, 16.119], [9.835, 7.568, 16.138], [7.904, 7.637, 23.58], [4.224, 4.081, 19.667], [6.766, 4.266, 19.958], [1.281, 7.641, 22.121], [1.299, 9.496, 17.706], [2.653, 0.638, 23.591], [8.436, 9.293, 19.686], [1.476, 7.693, 20.041], [3.95, 5.888, 23.217], [3.844, 0.479, 19.08], [6.533, 4.14, 22.114], [7.733, 9.332, 17.808], [10.344, 7.641, 23.644], [5.1, 4.139, 23.642], [2.656, 7.641, 23.592], [9.366, 3.741, 19.617], [0.928, 3.748, 16.102], [9.192, 9.388, 23.212], [2.69, 5.892, 21.636], [0.162, 2.39, 21.823], [5.408, 9.39, 21.824], [7.112, 7.639, 15.53], [9.194, 2.389, 23.212], [5.587, 4.328, 18.18], [3.0, 4.472, 16.253], [5.096, 0.639, 23.644], [5.449, 9.572, 18.903], [7.902, 0.641, 23.577], [10.343, 0.639, 23.641], [3.096, 2.475, 19.433], [1.469, 0.808, 20.054], [7.905, 4.142, 23.59], [6.872, 5.987, 18.116], [6.526, 0.64, 22.112], [7.936, 2.397, 21.629], [2.251, 9.409, 19.453], [0.165, 5.891, 21.828], [10.347, 4.138, 23.643], [9.324, 0.612, 19.588], [1.279, 0.64, 22.119], [9.194, 5.887, 23.215], [6.504, 2.745, 17.505], [6.622, 0.352, 19.958], [6.528, 7.64, 22.111], [9.169, 5.442, 17.518], [8.046, 7.39, 17.205], [4.355, 5.664, 17.126], [8.644, 0.166, 14.734], [2.688, 2.386, 21.637], [8.392, 5.462, 19.53], [5.41, 2.39, 21.823], [0.051, 2.153, 19.252], [9.581, 5.322, 14.274], [1.731, 6.336, 16.362], [7.37, 0.773, 16.502], [3.479, 0.663, 16.699], [4.874, 7.821, 15.874], [9.182, 2.704, 14.0], [3.85, 8.31, 18.846], [3.127, 6.195, 19.463], [7.594, 2.237, 19.393], [3.798, 7.3, 13.925], [10.303, 8.108, 10.599], [8.842, 8.419, 14.124], [9.084, 7.442, 19.24], [9.562, 2.136, 17.29], [0.781, 8.671, 14.207], [4.072, 5.361, 12.902], [5.392, 10.01, 16.956]]}, "structure_after_r2SCAN": {"cell_angstrom": [10.5, 10.5, 29.0], "elements": "O O O O O O O O Si O Si O O O Si O Si O O Si O Si O O Si Si Si O O O Si O O O Si O Si O O O Si O O O O O O O O Si Si Si Si O Si O O O O Si O O Si O Si O Si O O O Si Si Hf O O Hf Hf O O O O Hf O O O O O Hf O Hf O O O O Hf O O Hf O Hf O Hf O O O O O O Hf O O O O Hf Hf Hf O Hf O O Hf O O O Hf O Hf O O O Hf Hf O O Hf O Hf O O O Hf O Hf O O Ca Ca Ca O O Ca Ca O Ca Ca O O O Ca O", "tags": "0010101011011011001010000001111001010101011010001010001011110011101010112121222212122121111211212112121222112222121121221121221221221121111212111111111111111111", "positions_angstrom": [[5.346, 7.885, 5.675], [6.791, 5.822, 6.076], [5.691, 10.48, 10.15], [0.037, 2.566, 6.891], [6.262, 6.471, 12.05], [3.437, 4.273, 8.31], [8.089, 4.532, 12.373], [1.665, 0.792, 5.923], [5.212, 10.382, 11.738], [6.662, 2.319, 9.961], [1.586, 2.216, 6.685], [7.24, 5.102, 9.987], [3.383, 5.772, 10.901], [2.336, 8.826, 7.421], [7.072, 0.763, 9.658], [1.692, 3.454, 10.082], [7.77, 0.373, 6.524], [4.191, 5.452, 6.051], [5.605, 3.996, 11.722], [1.474, 7.513, 7.898], [5.511, 1.439, 12.192], [8.383, 5.905, 6.345], [7.542, 0.557, 8.119], [5.347, 9.317, 7.871], [9.937, 8.491, 6.135], [5.214, 8.133, 8.986], [2.143, 9.734, 6.06], [0.205, 4.093, 12.278], [6.157, 9.173, 12.338], [3.907, 8.217, 9.924], [9.779, 0.73, 11.105], [5.153, 6.782, 8.071], [8.458, 3.424, 8.21], [1.344, 2.057, 17.784], [2.932, 2.97, 9.125], [3.72, 10.106, 12.217], [5.375, 6.476, 6.474], [8.432, 7.935, 11.928], [8.534, 5.994, 7.97], [1.945, 7.836, 11.777], [9.028, 3.075, 6.712], [0.403, 1.496, 15.262], [9.9, 4.826, 9.932], [8.937, 9.77, 6.224], [0.254, 10.151, 10.526], [9.098, 7.178, 5.598], [3.725, 9.862, 5.619], [1.899, 6.135, 7.118], [8.227, 0.33, 10.698], [8.52, 4.809, 9.08], [6.887, 7.942, 11.535], [2.922, 4.879, 6.879], [5.168, 9.394, 6.243], [10.449, 7.977, 7.589], [9.593, 1.358, 14.224], [0.84, 8.941, 5.356], [6.547, 8.011, 9.938], [9.918, 2.262, 10.564], [9.948, 0.799, 12.748], [0.236, 3.635, 10.706], [6.382, 10.398, 5.81], [2.355, 1.893, 8.071], [2.805, 7.174, 10.563], [4.06, 2.441, 10.14], [5.426, 2.543, 10.992], [8.192, 1.866, 6.016], [0.311, 2.463, 16.588], [2.261, 3.598, 6.087], [1.556, 7.19, 9.452], [8.988, 4.465, 5.86], [9.408, 4.271, 13.26], [6.843, 5.04, 11.533], [3.794, 2.639, 23.287], [2.902, 9.452, 15.4], [2.504, 4.392, 23.657], [2.648, 8.876, 13.38], [1.128, 4.391, 22.187], [0.006, 9.641, 21.89], [7.786, 6.134, 21.696], [7.78, 9.636, 21.696], [3.562, 3.244, 17.452], [3.79, 9.639, 23.288], [3.513, 4.257, 14.614], [5.259, 6.14, 21.889], [4.944, 7.889, 23.708], [1.35, 3.904, 19.849], [2.532, 9.639, 21.704], [10.255, 5.787, 16.09], [6.431, 8.372, 20.006], [1.194, 8.598, 16.093], [9.732, 7.84, 16.159], [7.75, 7.888, 23.648], [4.068, 4.322, 19.706], [6.606, 4.543, 20.003], [1.127, 7.892, 22.189], [1.361, 9.772, 17.656], [2.499, 0.889, 23.658], [8.256, 9.564, 19.754], [1.296, 7.96, 20.088], [3.796, 6.139, 23.285], [3.696, 0.727, 19.163], [6.379, 4.391, 22.182], [7.551, 9.581, 17.869], [10.191, 7.892, 23.712], [4.946, 4.39, 23.709], [2.502, 7.892, 23.66], [9.2, 4.022, 19.702], [0.8, 3.997, 16.167], [9.039, 9.639, 23.28], [2.536, 6.143, 21.703], [0.008, 2.642, 21.891], [5.255, 9.642, 21.892], [7.019, 7.888, 15.569], [9.04, 2.64, 23.28], [5.442, 4.59, 18.231], [2.881, 4.707, 16.28], [4.942, 0.891, 23.711], [5.288, 9.809, 18.976], [7.749, 0.892, 23.645], [10.189, 0.89, 23.709], [2.935, 2.726, 19.484], [1.304, 1.045, 20.12], [7.752, 4.393, 23.658], [6.752, 6.238, 18.125], [6.372, 0.891, 22.179], [7.782, 2.648, 21.696], [2.111, 9.658, 19.526], [0.011, 6.142, 21.896], [10.193, 4.389, 23.711], [9.157, 0.876, 19.651], [1.125, 0.891, 22.187], [9.04, 6.138, 23.282], [6.34, 2.994, 17.577], [6.479, 0.594, 20.015], [6.374, 7.891, 22.179], [9.074, 5.716, 17.561], [7.947, 7.653, 17.253], [4.208, 5.918, 17.164], [8.502, 0.398, 14.884], [2.534, 2.637, 21.705], [8.234, 5.735, 19.589], [5.256, 2.642, 21.891], [-0.117, 2.425, 19.358], [9.594, 5.524, 14.246], [1.615, 6.589, 16.356], [7.15, 1.014, 16.595], [3.234, 0.813, 16.783], [4.78, 8.02, 15.92], [9.109, 2.919, 14.102], [3.716, 8.538, 19.001], [2.936, 6.424, 19.534], [7.429, 2.504, 19.472], [3.809, 7.454, 13.919], [10.364, 8.086, 10.806], [8.71, 8.688, 14.155], [8.923, 7.72, 19.285], [9.411, 2.431, 17.372], [0.705, 8.81, 14.143], [4.085, 5.491, 12.926], [5.184, 10.217, 17.021]]}, "run_times": ["melt and quench of 2 cells with the learned potential PET-MAD, 64 runs (160 atoms): 2,224 to 5,007 s each on 4 vCPUs (AMD EPYC, Intel Xeon).", "r²SCAN relaxation, 128 runs (160 atoms): 94 to 841 s each on 16 vCPUs (AMD EPYC, Intel Xeon).", "HSE06 single point, 4 runs (160 atoms): 440 to 697 s each on 16 vCPUs (AMD EPYC, Intel Xeon)."]}